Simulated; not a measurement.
{"formula": "Tb5Ga3", "space_group": "I4/mcm", "property": "relaxed structure and formation energy", "method": {"name": "r²SCAN", "program": "our DFT code", "known_error": "On compounds of trivalent lanthanides with 4f in the core in our tests, it missed measured volumes by 1.5% and five formation enthalpies by 0.1 eV per atom on average. Its competing phases and elements may have used one too. Put on one zero, their energies agreed within 0.13 meV per atom in nine of ten, but about one magnetic run in fifty ended in another state."}, "notes": ["A learned potential took the relaxation's first steps, and DFT finished it. No distortion of lower symmetry was looked for, except any that an order of spins or orbitals brings, so the crystal may be unstable against one.", "The hull is built from a list of measured and predicted phases of these elements, in the same method. Most of those were relaxed by a learned potential and then loosely by DFT, which in a few left the potential's cell as it was.", "The states at the Fermi level are averaged over about 0.1 eV.", "A label such as Tb1 counts that element's sites, in the structure's order.", "Tb is calculated as trivalent, with its 4f electrons held in the core, so their moment and levels are left out. Its PAW file is pslibrary's, regenerated with an added f projector that was set by agreement with VASP."], "caution": "Some of these results are doubtful; see the notes after them.", "values": {"formation_energy_eV_per_atom": -0.579, "energy_above_hull_meV_per_atom": 14, "band_gap_eV": 0.0, "states_at_fermi_level_per_eV_per_atom": 0.73, "unenhanced_sommerfeld_coefficient_mJ_per_K2_per_mol_of_atoms": 1.72, "density_g_per_cm3": 8.07, "volume_Å3_per_atom": 25.83, "magnetic_order_without_4f_moments": "ferromagnetic", "kind_of_order_is_decided_in_this_method": false, "net_moment_without_4f_moments_μB_per_formula_unit": 0.8, "dimensions_of_bonding": 3, "is_polar": false, "nearest_neighbours_Å": {"Ga–Ga": 2.6, "Tb–Ga": 3.04}, "neighbours": {"Tb1": "6 Ga (4 at 3.04 and 2 at 3.54 Å) and 8 Tb at 3.52 Å", "Tb2": "5 Ga (1 at 3.07, 2 at 3.08 and 2 at 3.18 Å) and 10 Tb at 3.38 to 4.00 Å", "Ga1": "10 Tb (8 at 3.18 and 2 at 3.54 Å)", "Ga2": "1 Ga at 2.60 Å and 8 Tb (2 at 3.04, 2 at 3.07 and 4 at 3.08 Å)"}, "lowest_mixture_of_other_formulas": [{"formula": "Tb3Ga2", "space_group": "I4/mcm", "share_of_atoms": 0.938, "formation_energy_eV_per_atom": -0.633, "structure_is_from": "the Materials Project"}, {"formula": "Tb", "share_of_atoms": 0.062}], "energy_above_that_mixture_meV_per_atom": 14}, "structure": {"cell": {"a": 7.637, "c": 14.173}, "sites": [["Tb", "4c", 0, 0, 0], ["Tb", "16l", 0.1712, 0.6712, 0.1471], ["Ga", "4a", 0, 0, 0.25], ["Ga", "8h", 0.3797, 0.8797, 0]], "relaxed_in": "r²SCAN", "before_relaxation": {"source": "a calculated one from the Materials Project", "space_group": "I4/mcm", "cell": {"a": 7.645, "c": 14.146}, "sites": [["Tb", "4c", 0, 0, 0], ["Tb", "16l", 0.1705, 0.6705, 0.1473], ["Ga", "4a", 0, 0, 0.25], ["Ga", "8h", 0.3794, 0.8794, 0]]}}, "notes_on_the_results": {"notes": ["Its only moments lie outside the 4f shells of Tb. The real crystal's order would be set by the 4f moments, which are left out.", "The formation energy is relative to hcp Tb (with weak ferromagnetic 5d moments in r²SCAN; another order or stacking of that metal may lie slightly lower) and α-Ga.", "Another structure of this formula, one built by analogy in space group P4/ncc, lies 5 meV per atom below the crystal, which counts as a tie, and has nearly the same volume.", "The relaxed crystal is itself among the listed phases, one from the Materials Project, and the Materials Project or the COD lists a sample in its space group.", "Formation energies here have false steps from one lanthanide to the next. The energy above the hull mostly cancels these steps. These calculations overstate the lanthanides' contraction. In our r²SCAN tests against measured cells, insulators' volumes were typically 2% too large with Pr or Nd and 1 to 2% too small with Dy to Tm, against 0.5% too large with Y, La or Lu.", "The magnetic order is undecided, since the lowest states are too close to rank with confidence. DFT often gives a metal weak moments, outside its 4f shells, that the real one lacks, so this one's may not be real.", "Its lanthanide's own metal may have a lower magnetic order or stacking than we have counted, which could raise the energy above the hull slightly."]}, "run_times": {"relaxation_and_ground_state": ["The learned potential PET-OMat, first guess at the structure, which DFT may not use (16 atoms): 8 s on 4 vCPUs (AMD EPYC).", "Our DFT code, r²SCAN single point, 6 runs (16 atoms): from 14 s (75 k-points, light settings) to 2.0 min (75 k-points, spin-polarised, light settings) on 4 vCPUs (AMD EPYC), summing to 5.3 min.", "Our DFT code, r²SCAN single point, 5 runs (16 atoms): from 11 s (245 k-points) to 46 s (245 k-points, spin-polarised) on 16 vCPUs (AMD EPYC), summing to 2.2 min.", "Our DFT code, r²SCAN relaxation (16 atoms, 5×5×5 k-mesh, spin-polarised, 4 steps): 72 s on 16 vCPUs (AMD EPYC).", "Our DFT code, r²SCAN single point with band energies (16 atoms, 245 k-points, bands at 70 k-points, spin-polarised): 68 s on 16 vCPUs (AMD EPYC).", "Together these used 94 vCPU-minutes."]}}